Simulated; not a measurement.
{"formula": "La2Ir4ZnAs3", "space_group": "P-4m2", "property": "orbital make-up of the electronic states", "method": {"name": "r²SCAN, with Löwdin's projections of the states", "program": "our DFT code", "known_error": "In our tests on 61 crystals, our DFT code and VASP agreed within 0.05 eV on a centre and 1 point on a share nine times in ten, but another choice of orbitals often changes a share by 10 to 60% of itself, and typically moves a centre by 0.1 eV, or by 0.3 for an early metal's d and 0.7 for a metal's p."}, "notes": ["Our DFT code projects the states on free atoms' orbitals, made orthogonal by Löwdin's method, and our own script averages over energy, so counts and shares are approximate.", "A shell's centre is the mean energy of the middle 80% of its filled states, over all its element's atoms, and its marks are the means around their 10% and 90% points. Its count includes its share of the bonds, so a formally empty shell has one too.", "In our tests against measurement (in arXiv:1505.05245 and arXiv:2007.11150), r²SCAN put the d states of Zn and Cd 1.6 to 3.2 eV too high.", "Energies are from the Fermi level, and states are counted down to −12 eV, or −17 for La 5d, Zn 3d, As 4s and As 4p. A shell may have gaps between its marks, so its centre is a mean and needn't be a level. Weight in a distant band can pull a mark far out, and the centre too.", "Densities of states are of both spins, and are converged to about 5%, except beside narrow peaks and in dips. Those at the Fermi level are averaged over about 0.1 eV, so beside a steep edge they take in its tail.", "The rest of the states lies in shells that aren't named, such as most elements' outer s, or in no orbital, as between the atoms. Most metals' empty p shells aren't projected on, so their neighbours' counts and shares take in part of that weight.", "The d shell of La is wide enough to take in part of the neighbours' states, so its weight in the filled states and at the Fermi level can be too high.", "The f shell of La is empty in the free atom, so its count is mixed in from other states, and its weight in the filled states and at the Fermi level depends much on the projection.", "These states are calculated without spin–orbit coupling, which would split Ir 5d."], "values": {"filled_shells": {"La 5d": {"electrons_per_atom": 2.3, "centre_eV": -3.17, "lower_mark_eV": null, "upper_mark_eV": -0.6}, "La 4f": {"electrons_per_atom": 0.2, "centre_eV": -2.12, "lower_mark_eV": -5.3, "upper_mark_eV": -0.3}, "Ir 5d": {"electrons_per_atom": 8.0, "centre_eV": -3.2, "lower_mark_eV": -5.7, "upper_mark_eV": -1.4}, "Zn 3d": {"electrons_per_atom": 9.9, "centre_eV": -7.65, "lower_mark_eV": -7.8, "upper_mark_eV": -6.9}, "As 4s": {"electrons_per_atom": 1.5, "centre_eV": -12.49, "lower_mark_eV": -13.1, "upper_mark_eV": -7.2}, "As 4p": {"electrons_per_atom": 3.5, "centre_eV": -5.03, "lower_mark_eV": -7.1, "upper_mark_eV": -1.4}}, "states_at_the_fermi_level_per_eV_per_atom": 0.41, "mean_states_per_eV_per_atom_in_ranges_from_the_fermi_level": {"−1.5 to 0 eV": 0.46, "−0.3 to 0 eV": 0.33, "0 to 0.3 eV": 0.6, "0 to 1.5 eV": 0.49}, "shares_at_the_fermi_level_percent": {"Ir 5d": 34, "La 5d": 28, "As 4p": 15, "La 4f": 5, "As 4s": 2, "the rest": 16}, "states_at_the_fermi_level_per_eV_per_atom_of_its_element": {"La 5d": 0.56, "La 4f": 0.093, "Ir 5d": 0.35, "Zn 3d": 0.016, "As 4s": 0.031, "As 4p": 0.21}}, "structure": {"cell": {"a": 4.231, "c": 10.316}, "sites": [["La", "2g", 0, 0.5, 0.2556], ["Ir", "1a", 0, 0, 0], ["Ir", "1b", 0.5, 0.5, 0], ["Ir", "2g", 0, 0.5, 0.6298], ["Zn", "1c", 0.5, 0.5, 0.5], ["As", "1d", 0, 0, 0.5], ["As", "2g", 0, 0.5, 0.8641]], "relaxed_in": "r²SCAN", "starting_structure": "a calculated one from the Alexandria database"}, "ground_state": {"method": "r²SCAN", "program": "our DFT code", "energy_above_hull_meV_per_atom": 29, "magnetic_order": "none"}, "notes_on_the_results": {"notes": ["Part of La 5d lies far down, among the s bands, which pull its lower mark down to −8.7 eV, so that isn't given as a value.", "Within 1.5 eV of the Fermi level the density of states, per eV and atom and averaged over about 0.1 eV, is highest (0.98) at +0.40 eV. It stays above half of that from +0.08 to +0.62 eV. Within 1.5 eV of the Fermi level it is lowest (0.27) at +1.10 eV."]}, "run_times": {"this_property": ["Our DFT code, r²SCAN single point with density of states (10 atoms, 324 k-points, 1,792-point k-mesh for the density of states): 31 s on 16 vCPUs (AMD EPYC)."]}}